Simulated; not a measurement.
{"formula": "BaSrNi", "space_group": "P2_1/m", "property": "magnetic moments under pressure", "method": {"name": "r²SCAN+rVV10, from cells of slightly less and more volume with the shape and atoms relaxed, at 0 K", "program": "dft", "known_error": "In our tests of r²SCAN on three strongly magnetic metals, the net moment's fall with pressure was within 12% of the measured one in two of them, but three times too small in YFe₂, and in 29 crystals whose d ln m/d ln V was 1 or more, another meta-GGA found no magnetic order in half, and typically differed by a factor of two in the rest."}, "notes": ["Its molecules, chains or layers are only weakly bound to one another, so the modulus, and any slope per GPa, is rough."], "caution": "Some of these results are doubtful; see the notes after them.", "values": {"log_moment_slope_with_log_volume": -0.93, "hydrostatic_bulk_modulus_GPa": 13.0}, "structure": {"cell": {"a": 7.562, "b": 4.212, "c": 7.925, "beta": 99.12}, "sites": [["Ba", "2e", 0.1749, 0.25, 0.2856], ["Sr", "2e", 0.3548, 0.25, 0.7826], ["Ni", "2e", 0.5474, 0.25, 0.483]], "relaxed_in": "r²SCAN+rVV10", "starting_structure": "a calculated one from the Alexandria database"}, "ground_state": {"method": "r²SCAN+rVV10", "program": "dft", "energy_above_hull_meV_per_atom": 73, "magnetic_order": "antiferromagnetic"}, "notes_on_the_results": {"notes": ["With 2% less and more volume (steps of 0.02 in ln V), and the shape and atoms relaxed, in the same magnetic order, the pressure changes by +0.26 and −0.26 GPa, which is a bulk modulus of 13.0 GPa. Each 1% of volume changes a by 0.57%, b by 0.22% and c by 0.37%, and the angles too.", "The integral of the spin density's size, which is 0.36 μB per atom, changes by +1.80% when squeezed and by −1.91% when stretched, so d ln m/d ln V is −0.93.", "Its elastic constants didn't settle whether the structure is mechanically stable, and these results are for it with its symmetry kept.", "The remaining notes are on the crystal's structure and ground state.", "Another structure of this formula, one from Alexandria in space group C2/m, lies 28 meV per atom below the crystal.", "DFT often gives a metal weak moments that the real one lacks, so this one's may not be real."]}, "run_times": {"this_property": ["r²SCAN+rVV10 relaxation in a fixed cell, 7 runs (12 atoms, 210 k-points, spin-polarised): from 1.7 min (2 steps) to 4.3 min (3 steps) on 16 vCPUs (Intel Xeon), summing to 21 min."]}}